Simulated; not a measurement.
{"formula": "ZnGa4Al5", "space_group": "Pmmm", "property": "relaxed structure and formation energy", "method": {"name": "r²SCAN", "program": "dft", "known_error": "On alloys and other crystals with few anions or none in our tests, it missed measured formation enthalpies by 0.05 eV per atom and volumes by 1.5% on average. Its competing phases and elements may have used any of our builds. Put on one zero, their energies agreed within 0.13 meV per atom in nine of ten, but about one magnetic run in fifty ended in another state."}, "notes": ["The hull is built from a list of measured and predicted phases of these elements, in the same method. Most of those were relaxed by a learned potential and then loosely by DFT, which in a few left the potential's cell as it was.", "The states at the Fermi level are averaged over about 0.1 eV.", "A label such as Ga1 counts that element's sites, in the structure's order.", "The formation energy is relative to hcp Zn, α-Ga and fcc Al.", "Our list of phases has no other structure of this formula, so none was compared."], "structure": {"cell": {"a": 2.844, "b": 2.88, "c": 19.866}, "sites": [["Zn", "1a", 0, 0, 0], ["Ga", "2q", 0, 0, 0.1971], ["Ga", "2q", 0, 0, 0.3993], ["Al", "1h", 0.5, 0.5, 0.5], ["Al", "2t", 0.5, 0.5, 0.095], ["Al", "2t", 0.5, 0.5, 0.2981]], "relaxed_in": "r²SCAN", "before_relaxation": {"source": "a calculated one from the Alexandria database", "space_group": "P-1", "cell": {"a": 2.79, "b": 2.987, "c": 20.658, "alpha": 93.59, "beta": 90.01, "gamma": 92.13}, "sites": [["Zn", "1a", 0, 0, 0], ["Ga", "2i", 0.0019, 0.0029, 0.3987], ["Ga", "2i", 0.0037, 0.9959, 0.1958], ["Al", "1h", 0.5, 0.5, 0.5], ["Al", "2i", 0.4979, 0.4878, 0.9063], ["Al", "2i", 0.4996, 0.4986, 0.2973]]}}, "values": {"formation_energy_eV_per_atom": 0.089, "energy_above_hull_meV_per_atom": 89, "cohesive_energy_eV_per_atom": 2.99, "band_gap_eV": 0.0, "states_at_fermi_level_per_eV_per_atom": 0.37, "unenhanced_sommerfeld_coefficient_mJ_per_K2_per_mol_of_atoms": 0.87, "density_g_per_cm3": 4.89, "volume_Å3_per_atom": 16.27, "magnetic_order": "none", "dimensions_of_bonding": 3, "is_polar": false, "nearest_neighbours_Å": {"Zn–Al": 2.77, "Al–Al": 2.84, "Ga–Ga": 2.84}, "neighbours": {"Zn": "8 Al at 2.77 Å and 4 Zn (2 at 2.84 and 2 at 2.88 Å) [cuboctahedron]", "Ga1": "4 Ga (2 at 2.84 and 2 at 2.88 Å) and 8 Al (4 at 2.85 and 4 at 2.86 Å) [cuboctahedron]", "Ga2": "4 Ga (2 at 2.84 and 2 at 2.88 Å) and 8 Al at 2.85 Å [cuboctahedron]", "Al1": "4 Al (2 at 2.84 and 2 at 2.88 Å) and 8 Ga at 2.85 Å [cuboctahedron]", "Al2": "4 Zn at 2.77 Å, 4 Al (2 at 2.84 and 2 at 2.88 Å) and 4 Ga at 2.86 Å [cuboctahedron]", "Al3": "4 Al (2 at 2.84 and 2 at 2.88 Å) and 8 Ga at 2.85 Å [cuboctahedron]"}, "shortest_distances_of_other_pairs_Å": {"Zn–Ga": 3.91}, "lowest_mixture_of_other_formulas": [{"formula": "Al", "share_of_atoms": 0.5}, {"formula": "Ga", "share_of_atoms": 0.4}, {"formula": "Zn", "share_of_atoms": 0.1}], "energy_above_that_mixture_meV_per_atom": 89}, "notes_on_the_results": {"notes": ["DFT reaches this structure both by itself and after a learned potential has taken the relaxation's first steps. No distortion of lower symmetry was looked for, except any that an order of spins or orbitals brings, so the crystal may be unstable against one.", "The crystal's structure is within 0.1 Å of space group P4/mmm.", "The crystal's relaxation began in space group P-1 with 10 atoms in the primitive cell, and ended within 0.03 Å of the higher symmetry of space group Pmmm.", "No moments survive from a start with parallel spins."]}, "run_times": {"relaxation_and_ground_state": ["The learned potential PET-MAD, first guess at the structure, which DFT may not use (10 atoms): 14 s on 4 vCPUs (AMD EPYC).", "r²SCAN single point, 3 runs (10 atoms): from 11 s (56 k-points, spin-polarised) to 17 s (192 k-points, light settings) on 4 vCPUs, summing to 43 s.", "r²SCAN single point (10 atoms, 192 k-points, spin-polarised, light settings): 9 s on 16 vCPUs (AMD EPYC).", "r²SCAN relaxation, 6 runs (10 atoms): from 8 s (84 k-points, 5 steps) to 35 s (560 k-points, 8 steps) on 16 vCPUs (AMD EPYC), summing to 2.2 min.", "r²SCAN single point with band energies (10 atoms, 252 k-points, bands at 646 k-points): 8 s on 16 vCPUs (AMD EPYC).", "Together these used 43 vCPU-minutes."]}}